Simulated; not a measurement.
{"formula": "Ti2PdN", "space_group": "R3m", "property": "optical response and colour of a metal", "method": {"name": "r²SCAN", "program": "dft", "known_error": "In our tests on 21 metals, its reflectance near 633 nm missed the measured one by 4 percentage points in the median, but by 19 to 28 in copper, TiN and AuAl₂, and in an earlier test by 38 in VN."}, "notes": ["The spectrum is that of independent particles, without local fields or spin–orbit coupling. The free electrons' damping isn't calculated, but taken as 0.1 eV. The transitions between bands are smeared by 0.1 eV, and their lifetimes, which would smooth peaks and dips, are left out.", "A reflectance is a flat surface's at normal incidence, and the colour is that of its mirror reflection in daylight. They and ε are means over polarisations. The film is free-standing and has that mean ε, and the sunlight is AM1.5G. The sphere is far smaller than the wavelength, and a value for a range is a mean over photon energy. The dip is the lowest clear local minimum from 390 to 750 nm, and its place is only rough.", "These are the figures of the magnetic order that is given, and can change much with that order. The plasma energy and colour can be far off if the moments are false.", "The lowest plasmon is taken as the first energy at which ε₁ rises through zero with an ε₂ under 2, or under 5 if that zero is sharp. The strongest peak of energy loss can lie far higher. Over 8 eV ε₁ often grazes zero, so the plasmon can be many eV wide, and another zero could have counted. Its energy hasn't been tested against measurement."], "caution": "The crystal's structure or ground state is in some doubt; see the notes after the results.", "structure": {"cell": {"a": 2.965, "c": 19.962}, "sites": [["Ti", "3a", 0, 0, 0], ["Ti", "3a", 0, 0, 0.2165], ["Pd", "3a", 0, 0, 0.4413], ["N", "3a", 0, 0, 0.6096]], "relaxed_in": "r²SCAN", "starting_structure": "a calculated one from the Alexandria database"}, "values": {"unscreened_plasma_energy_of_free_electrons_eV": 3.34, "least_unscreened_plasma_energy_over_polarisations_eV": 2.09, "polarisation_of_plasmon_and_onset": "across c", "lowest_plasmon_eV": 12.67, "interband_onset_eV": null, "reflectance_percent": {"450 nm": 48, "550 nm": 50, "633 nm": 58, "650 nm": 58}, "permittivity_at_633_nm": {"ε1": -2.6, "ε2": 24}, "dip_in_reflectance": {"wavelength_nm": 460, "reflectance_percent": 48}, "interband_ε2": {"0.5 eV": 65, "0.75 eV": 54, "1 eV": 49, "1.25 eV": 36, "1.5 eV": 20, "2 eV": 23, "3 eV": 16, "5 eV": 9.2}, "plasmonic_quality_−ε1/ε2_at_633_nm": 0.11, "colour_CIELAB": {"L*": 77, "a*": 6, "b*": 4, "C*": 7}, "sunlight_absorbed_by_an_opaque_piece_percent": 41, "daylight_through_a_10_nm_film_percent": 26, "width_of_hyperbolic_range_eV": 0.0, "absorption_of_a_small_sphere_in_water_um2_per_um3": {"400 to 700 nm": 15, "700 to 1350 nm": 5.1}, "mean_interband_ε2_from_800_to_2500_nm": 44}, "ground_state": {"method": "r²SCAN", "program": "dft", "energy_above_hull_meV_per_atom": 69, "magnetic_order": "ferromagnetic", "kind_of_order_is_decided_in_this_method": false}, "notes_on_the_results": {"notes": ["The free electrons' plasma energy is 3.34 eV (3.8 across c and 2.1 along c). The plasmon is given for light polarised across c, where the crystal conducts best. That polarisation's ε₁ first rises through zero at 0.67 eV, but with an ε₂ of 51 that is too damped to count as a plasmon. The lowest zero that is sharp, or has little loss, is the plasmon at 12.67 eV.", "Up to 8 eV, the mean ε₂ of the transitions between bands has a local peak of 11 at 4.7 eV. For light polarised across c, the ε₂ of the transitions between bands is already over 1 at 0.3 eV, the lowest energy that is looked at, so no onset is given. A clear window, in which it stays under 1 just above the plasmon, is looked for only where the plasmon lies under 5 eV.", "At 633 nm, depending on the polarisation, it reflects 60% across c and 56% along c, a contrast of 4 points.", "Between 0.5 and 5 eV, a small sphere of it in water absorbs with its most prominent peak at 4.08 eV, where its cross-section for each volume is 49 μm² per μm³ and ε is −0.93 + 7.1i for the polarisation that absorbs most. The sphere's plasmon needs ε₁ near −3.5 and a small ε₂.", "From 2.85 eV to 3.88 eV, ε₁ is negative for one polarisation and positive for another, and that is the widest of several such stretches. But to count as hyperbolic it has to be larger in size than ε₂ in both, and no such range is 0.05 eV wide. Within that stretch it comes nearest at 3.60 eV, where ε is −4.1 + 11i across c and 4.4 + 13i along c.", "The remaining notes are on the crystal's structure and ground state.", "Another structure of this formula, one from Alexandria in space group Cmcm, lies 46 meV per atom below the crystal.", "The magnetic order is undecided, since the lowest states are too close to rank with confidence. DFT often gives a metal weak moments that the real one lacks, so this one's may not be real."]}, "run_times": {"this_property": ["r²SCAN single point with independent-particle optics (4 atoms, 5,324 k-points, 56 bands, k·p interpolation between the k-points, spin-polarised): 92 s on 16 vCPUs (Intel Xeon)."]}}